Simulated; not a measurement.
{"kind": "a ferroelectric domain wall in a random alloy", "material": "Ga₀.₉₃₅Sc₀.₀₆₅N", "phase": "wurtzite (P6₃mc), whose non-polar parent has flat hexagonal layers. That phase is assumed, and needn't be the stable one, nor switch in practice", "condition": "on its own relaxed lattice", "wall": "180° wall on (10-10), the zigzag inversion boundary IDB*", "method": "Plane-wave PAW DFT at 0 K, with no applied field and no zero-point energy, in the DFT code, whose builds are named with the runs below. The main method is r²SCAN+rVV10, on whose forces the structures were relaxed. The periodic cell has 216 sites and two walls, and is 25 Å long. It holds one random arrangement (number 1), with the guests spread evenly over the planes, and its lattice is the single domain's, relaxed in the host's shape. The wall's energy is the mean of four walls, from two cells in which the domains have changed places, so that the alloy's local preference for either domain cancels. One wall was then put at four places, 2.8 Å apart, which climbing elastic bands join, with the wall held flat, so that all the rows of atoms in one plane reverse together. A wall that moves row by row meets lower barriers. The learned potential PET-MAD proposed starts and steps. It relaxed 6 shaken copies of each single domain, 11 of each place of the wall and several starting paths for each band, and DFT tried the lowest. A copy of a single domain in which a row had reversed wasn't counted, though in a rich alloy one can be lower. The values in r²SCAN, PBEsol, LDA and HSE06 are single points on the main method's structures, stretched as each one's lattice of the pure host is, which tend to agree better than separate relaxations would. In a rich alloy the pure host's stretch leaves the other methods under stress. The DFT code's energies are on a shifted 2×2×1 k-mesh, at a cutoff of 540 eV (510 in HSE06). Its search for lower electronic states was on for each of those points, which were closed shells, without spin.", "numerical_checks": "One arrangement in a small cell is only a sample. Along one series of AlScN the wall's energy strayed from a smooth trend by up to about 20%. Barriers hold only for the cell that is named, since in AlN eight lone defects' effects on one changed by 100% of their mean size, on average, in a cell of twice the area.", "series": ["The 180° wall on (10-10), the zigzag inversion boundary IDB*, in GaN alloyed with Sc, in arrangement 1, changing the share of its Ga that is replaced", "The 180° wall on (10-10), the zigzag inversion boundary IDB*, in GaN with about 6% of its Ga replaced, in arrangement 1, changing the guests"], "lab_check": "No measured barrier or binding energy was found, nor any directly measured wall energy, so those are unchecked. The main method met five of six marks on walls' structure and gap, which were set beforehand. At GaN's (10-10) wall one domain's Ga layers lie 7.5 pm along c from the other's N layers, against a measured 8 ± 1 (7% less), and the wall expands by 4.7 pm, against 0 ± 4, which is the miss (1.7% of the planes' spacing; Labat et al., doi:10.1021/acsnano.5b03857). That plane is lower than (11-20), as is seen. The gap there is unchanged within 0.4%, where luminescence suggests a fall of 0.55% (arXiv:1607.04036). That met its mark only barely, so small changes of a gap shouldn't be trusted. In GaN with 31% Sc, the steps between facing columns are 2% larger for the metals, and 15% smaller for N, than those imaged in a film that its authors modelled at that share (arXiv:2312.08645).", "wall_energy_mJ_per_m2": {"r²SCAN+rVV10": 309, "r²SCAN": 291, "PBEsol": 287, "LDA": 312, "HSE06": 280}, "mean_barrier_of_the_three_steps_in_both_directions_mJ_per_m2": {"r²SCAN+rVV10": 529, "r²SCAN": 524, "PBEsol": 502, "LDA": 535, "HSE06": 526}, "agreement": "The methods agree on the sign of the wall's energy, and span 10% of the largest value. The methods agree on the sign of the mean barrier to one step of the wall, and span 6% of the largest value.", "frame": "The wall lies in the xy plane, with the domain A above it and B below, and a step moves it upwards, so that B grows. From the non-polar parent, A's cations are shifted against its anions towards +x, and B's towards −x, and at a 90° wall both towards +z as well. A row is a line of atoms along x.", "steps": [{"band": 1, "cations_in_the_rows_that_reverse": {"Ga": 12}, "barrier_upwards_and_downwards_eV": {"r²SCAN+rVV10": [3.376, 3.366], "r²SCAN": [3.351, 3.341], "PBEsol": [3.242, 3.234], "LDA": [3.394, 3.384], "HSE06": [3.356, 3.349]}}, {"band": 2, "cations_in_the_rows_that_reverse": {"Ga": 11, "Sc": 1}, "barrier_upwards_and_downwards_eV": {"r²SCAN+rVV10": [3.198, 3.342], "r²SCAN": [3.187, 3.322], "PBEsol": [3.043, 3.179], "LDA": [3.17, 3.325], "HSE06": [3.202, 3.333]}}, {"band": 3, "cations_in_the_rows_that_reverse": {"Ga": 11, "Sc": 1}, "barrier_upwards_and_downwards_eV": {"r²SCAN+rVV10": [3.235, 3.202], "r²SCAN": [3.219, 3.186], "PBEsol": [3.066, 3.038], "LDA": [3.208, 3.18], "HSE06": [3.227, 3.195]}}], "in_r²SCAN+rVV10": {"lattice_Å": {"a": 3.198, "c": 5.188}, "shift_between_the_domains_as_a_share_of_the_pure_host's": 0.994, "wall's_area_in_the_cell_Å2": 99.6, "pure_host's_wall_energy_mJ_per_m2": 343, "bonds_and_charges": {"about": "An ion's neighbours are the counter-ions within 1.27 times the mean of its three shortest bonds.", "in_a_single_domain": {"Ga": {"ions_by_number_of_neighbours": {"4": 101}, "shortest_mean_longest_bond_Å": [1.918, 1.948, 1.982], "least_and_most_Bader_charge": [1.65, 1.67]}, "N": {"least_and_most_Bader_charge": [-1.75, -1.66]}, "Sc": {"ions_by_number_of_neighbours": {"4": 7}, "shortest_mean_longest_bond_Å": [2.038, 2.06, 2.078], "least_and_most_Bader_charge": [1.89, 1.9]}}, "within_2.9_Å_of_the_walls": {"Ga": {"ions_by_number_of_neighbours": {"4": 45}, "shortest_mean_longest_bond_Å": [1.902, 1.942, 2.03], "least_and_most_Bader_charge": [1.65, 1.69]}, "N": {"least_and_most_Bader_charge": [-1.73, -1.66]}, "Sc": {"ions_by_number_of_neighbours": {"4": 3}, "shortest_mean_longest_bond_Å": [2.035, 2.06, 2.11], "least_and_most_Bader_charge": [1.9, 1.9]}}}}, "gap_on_the_k-mesh,_which_misses_Γ,_in_a_single_domain_and_with_the_walls_eV": {"r²SCAN+rVV10": [3.34, 3.34], "HSE06": [4.16, 4.16]}, "structure_in_r²SCAN+rVV10": {"about": "The atoms within 2.9 Å of the plane where the domains were joined, in Å.", "cell": [[10.376, 0.0, 0.0], [0.0, 9.595, 0.0], [0.033, 1.596, 25.025]], "atoms": ["Ga -0.375 6.391 -1.846", "N 2.870 6.387 -1.882", "Ga -0.382 0.002 -1.844", "N 2.863 -0.007 -1.824", "Ga -0.376 3.208 -1.844", "N 2.874 3.222 -1.856", "Ga 4.820 6.380 -1.825", "N 8.060 6.394 -1.866", "Ga 4.817 0.018 -1.807", "N 8.057 0.002 -1.860", "Ga 4.818 3.203 -1.842", "N 8.056 3.204 -1.885", "Ga 2.223 7.966 -0.992", "N 0.239 7.996 -0.977", "Ga 2.225 1.628 -0.997", "N 0.241 1.602 -0.976", "Ga 2.247 4.805 -0.964", "N 0.261 4.800 -0.958", "Ga 7.438 7.994 -0.984", "N 5.452 7.992 -0.958", "Ga 7.432 1.610 -0.994", "N 5.448 1.617 -0.943", "Ga 7.422 4.793 -0.995", "N 5.440 4.789 -0.945", "Ga 0.315 7.973 0.973", "N 2.285 7.896 0.929", "Ga 0.321 1.627 0.973", "N 2.290 1.700 0.927", "Ga 0.342 4.798 0.992", "N 2.321 4.799 0.982", "Ga 5.558 7.989 0.993", "N 7.544 7.993 0.968", "Ga 5.560 1.616 0.998", "N 7.544 1.618 0.945", "Ga 5.535 4.793 0.994", "N 7.515 4.786 0.940", "Sc 2.913 9.596 1.857", "N -0.252 9.598 1.881", "Ga 2.957 3.224 1.861", "N -0.293 3.209 1.884", "Ga 2.956 6.374 1.857", "N -0.293 6.387 1.886", "Ga 8.154 9.619 1.832", "N 4.978 9.598 1.870", "Ga 8.142 3.211 1.848", "N 4.907 3.202 1.892", "Ga 8.140 6.366 1.827", "N 4.900 6.395 1.870"]}, "run_times": ["r²SCAN+rVV10 relaxation of the unit cell, with starts or steps proposed by the learned potential PET-MAD, and its Berry phases (4 atoms): 25 s on 8 vCPUs (AMD EPYC).", "r²SCAN+rVV10 relaxations and elastic bands of a clean wall in the DFT code, with starts or steps proposed by the learned potential PET-MAD (36 atoms): 317 s on 8 vCPUs (AMD EPYC).", "r²SCAN+rVV10 single points, with a search for lower electronic states (36 atoms): 57 s on 8 vCPUs (AMD EPYC).", "r²SCAN+rVV10 relaxations of the alloy's two single domains, in the DFT code, with starts or steps proposed by the learned potential PET-MAD (216 atoms): 252 s on 16 vCPUs (AMD EPYC).", "r²SCAN+rVV10 relaxations of the alloy with the wall at one place, in the DFT code, with starts or steps proposed by the learned potential PET-MAD, 5 runs (216 atoms): 129 to 167 s each on 16 vCPUs (AMD EPYC).", "r²SCAN+rVV10 elastic bands of one step of the wall, in the DFT code, with starts or steps proposed by the learned potential PET-MAD, 3 runs (216 atoms): 1,072 to 1,162 s each on 16 vCPUs (AMD EPYC).", "r²SCAN+rVV10 single points, with a search for lower electronic states (216 atoms): 1,653 s on 16 vCPUs (AMD EPYC).", "r²SCAN relaxation of the unit cell, with starts or steps proposed by the learned potential PET-MAD, and its Berry phases (4 atoms): 25 s on 8 vCPUs (AMD EPYC).", "r²SCAN single points, with a search for lower electronic states (216 atoms): 1,600 s on 16 vCPUs (AMD EPYC).", "PBEsol relaxation of the unit cell, with starts or steps proposed by the learned potential PET-MAD, and its Berry phases (4 atoms): 22 s on 8 vCPUs (AMD EPYC).", "PBEsol single points, with a search for lower electronic states (216 atoms): 347 s on 16 vCPUs (AMD EPYC).", "LDA relaxation of the unit cell, with starts or steps proposed by the learned potential PET-MAD, and its Berry phases (4 atoms): 28 s on 8 vCPUs (AMD EPYC).", "LDA single points, with a search for lower electronic states (216 atoms): 363 s on 16 vCPUs (AMD EPYC).", "HSE06 relaxation of the unit cell, with starts or steps proposed by the learned potential PET-MAD (4 atoms): 28 s on 8 vCPUs (AMD EPYC).", "HSE06 single points, with a search for lower electronic states (216 atoms): 233 s on one H200."]}